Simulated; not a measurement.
{"formula": "SiC", "crystal": "4H-SiC", "space_group": "P6_3mc", "property": "how much a point defect lowers the lattice thermal conductivity", "of": {"defect": "La on Si's site", "site": "2a (0, 0, 0)", "charge": -1, "unpaired_electrons": 0, "guest's_distance_from_that_site_in_r²SCAN_Å": 0.02, "masses_amu": {"La": 138.9, "Si": 28.1}, "1e20_per_cm3_as_percent_of_the_atoms": 0.1}, "series": ["Defects on Si's site in 4H-SiC, at a charge of −1, as scatterers of heat", "La on Si's site in 4H-SiC, at each charge, as a scatterer of heat", "La on Si's site in different crystals, at a charge of −1, as a scatterer of heat"], "method": {"programs": "VASP 6.6.1 for the forces, phono3py 4.13 for three-phonon scattering and the Boltzmann equation, FourPhonon 1.3 for four-phonon scattering, and our own scripts for the sum over the three lowest branches, isotope scattering (by Tamura's formula), relaxations, force constants and T-matrix", "steps": ["The defect's spin and starting structure were taken from a separate search of ours in VASP, among several structures. By that search's energies in r²SCAN, set against HSE06's band edges, this is its stable charge for Fermi levels from 1.3 to 3.14 eV above the valence-band top, in a gap of 3.14 eV.", "It was relaxed in r²SCAN in supercells of 72 and 256 sites, and from r²SCAN's structure in HSE06 and in PBEsol in 72, each at that method's own lattice constants, in a uniform background charge. Since one k-point can distort a defect in the small supercell, r²SCAN relaxed it there with 3 symmetric ones, and the force that one alone then leaves was taken out of the other two methods' relaxations. Its distances and stretching constants are given for the large supercell in r²SCAN, and for the small one in the other two.", "In each of those, force constants were calculated for the guest and its first neighbours, and for any far-moved or spin-bearing atoms and their neighbours, by moves of ±0.02 Å, with symmetry used for equivalent atoms. In r²SCAN's small supercell that was done for the nearest 18 atoms, out to about the second neighbours, and every method takes the outer ones' part from there. HSE06 and PBEsol take the change from the small supercell to the large one from r²SCAN. Further out, to about 8 Å, the change in the force constants comes from the defect's strain and the pure crystal's third-order constants.", "Each phonon's rate of scattering is the T-matrix's, which holds to all orders for one defect in an endless crystal (after Mingo and others, 2010). It's averaged over the defect's orientations, multiplied by the concentration, and added to the phonon's other rates. A rate that is given for a frequency is a weighted mean over the phonons within about 12% of it, each scaled to it as the fourth power (or within about 20% and as the square, for the pure crystal's). So near a sharp resonance it can be far from the rate at that very frequency. Mass and bonds interfere, so their separate parts don't add up to the whole. A resonance here is a frequency at which one scattering channel's phase shift rises through an odd multiple of π/2, where that channel scatters as strongly as it can. It may be sharp or very broad, and is counted only if the shift goes on by at least 0.1π before it falls back. The shifts are found with the crystal's spectrum smoothed over about 0.2% of its highest frequency, so a resonance that needs a sharper feature of that spectrum, such as a flat band's edge, isn't counted. In 200 tests on coarser grids of frequencies and wavevectors, 96% gave the same result within 3%. In the others the lowest resonance moved by up to 60%, or was found on only one grid.", "The pure crystal was relaxed in each method, at 0 K and with no thermal expansion. HSE06's was relaxed in r²SCAN with the hybrid's change in the forces and stress added, as found in a supercell of 72 atoms.", "Its harmonic force constants come from moving each atom by ±0.02 Å, in r²SCAN in a supercell of 256 atoms. HSE06's and PBEsol's are those, plus the method's own difference from r²SCAN in 72 atoms. Each supercell has one k-point, away from Γ, and a cutoff of 420 eV. The dipoles' long-range part has VASP's Born charges in PBEsol, and the electronic permittivity in r²SCAN from our DFT code. It's multiplied by 1.02 in HSE06 and 0.92 in PBEsol, as fitted to their distant force constants.", "Its third- and fourth-order constants were fitted to the forces in small, randomly shaken supercells, in r²SCAN and in PBEsol. HSE06 has no fit of its own. It takes r²SCAN's, with the third order multiplied by 1.03, the ratio of the two methods' cubic forces in one shaken supercell.", "The conductivity is the lattice's alone, with three-phonon, four-phonon and natural isotope scattering, and is a mean over directions unless one is named. Relaxation times were summed over a mesh of 3,703 wavevectors, except in the three lowest branches, which our own script summed over 6,000 distinct ones that crowd towards Γ. There the three- and four-phonon rates are interpolated, with the three-phonon ones near Γ calculated on meshes two and four times as fine. For longer waves than were calculated, both are taken to fall as the square of the frequency. What the full solution of the Boltzmann equation adds to the relaxation times' result was taken from a mesh of 1,125 wavevectors, and the tunnelling between branches was added."], "known_error": "This method missed our pass mark against measurements at 300 K. For 11 impurities that give few free carriers, r²SCAN's added thermal resistivity is typically off by a factor of 1.6, either way, where the mark was 1.5. The worst three are off by 2.5 to 3, and the conductivity itself typically by 22%. Of 21 pairs of their samples that differ clearly, 15 are in the right order. A twelfth impurity gave no result. It's much worse for dopants that give free carriers. For five in Si, 3C-SiC and GaN, the measured added resistivity is typically four times r²SCAN's, and can be far more, probably because the carriers' own scattering is left out. So these values aren't those of a crystal with that many free carriers. The change in the force constants is cut off beyond the nearest atoms, in every method alike. Against r²SCAN's own forces for a frozen sound wave, on ten dopants, that put the bonds' part of the scattering off by about 10% in the middle of the acoustic band, and by a typical factor of 1.5 (2.7 at worst) at the lowest frequencies tested, either way. Against published calculations of 12 defects, r²SCAN's added resistivity is within 40% for nine. For three shallow dopants it's about two to four times smaller than theirs, which we haven't explained."}, "results": {"r²SCAN": {"mean_conductivity_at_300_K_without_free_carriers_W_per_m_K": {"pure": 412, "1e17 per cm³": 408, "1e18 per cm³": 381, "1e19 per cm³": 284, "1e20 per cm³": 121, "1e21 per cm³": 32.3}, "defects_per_cm3_that_lower_it_by": {"a tenth": 1.5e+18, "half": 3e+19}, "with_1e20_defects_per_cm3": {"fall_at_300_K_percent": 71, "added_thermal_resistivity_at_300_K_m_K_per_kW": 5.8, "conductivity_at_300_K_with_part_of_the_scattering_W_per_m_K": {"the change of mass alone": 148, "the change of the bonds alone": 161}, "other_conductivities_W_per_m_K": {"across c, at 300 K": {"pure": 438, "with_defects": 126}, "along c, at 300 K": {"pure": 360, "with_defects": 110}, "at 200 K": {"pure": 898, "with_defects": 163}, "at 400 K": {"pure": 260, "with_defects": 99.3}, "at 600 K": {"pure": 150, "with_defects": 74.9}, "with boundaries that limit free paths to 20 nm, at 300 K": {"pure": 32.1, "with_defects": 24.6}, "with boundaries that limit free paths to 100 nm, at 300 K": {"pure": 93.8, "with_defects": 51.0}, "with boundaries that limit free paths to 1000 nm, at 300 K": {"pure": 233, "with_defects": 76.8}}, "below_which_half_of_the_heat_is_carried_by_relaxation_times_at_300_K": {"frequency_THz": {"pure": 5.1}, "free_path_nm": {"pure": 700}}, "mean_scattering_rates_of_phonons_at_300_K_per_ns": {"2 THz": {"by_the_defects": 7.5, "by_their_mass_alone": 1.5, "by_their_bonds_alone": 0.92, "in_the_pure_crystal": 1.9}, "3 THz": {"by_the_defects": 960, "by_their_mass_alone": 13, "by_their_bonds_alone": 6.4, "in_the_pure_crystal": 6.6}, "4 THz": {"by_the_defects": 120, "by_their_mass_alone": 120, "by_their_bonds_alone": 47, "in_the_pure_crystal": 6.6}, "6 THz": {"by_the_defects": 65, "by_their_mass_alone": 240, "by_their_bonds_alone": 300, "in_the_pure_crystal": 22}, "8 THz": {"by_the_defects": 110, "by_their_mass_alone": 70, "by_their_bonds_alone": 130, "in_the_pure_crystal": 30}, "12 THz": {"by_the_defects": 100, "by_their_mass_alone": 65, "by_their_bonds_alone": 67, "in_the_pure_crystal": 100}}}, "lowest_resonance": {"frequency_THz": 2.9}, "the_guest's_neighbours": [{"to": "3 C", "distance_Å": 2.31, "stretching_constant_eV_per_Å2": 10.2}, {"to": "1 C", "distance_Å": 2.33, "stretching_constant_eV_per_Å2": 9.3}], "Si's_neighbours_in_the_pure_crystal": [{"to": "4 C", "distance_Å": 1.88, "stretching_constant_eV_per_Å2": 10.2}], "principal_stiffnesses_against_moving_that_atom_alone_eV_per_Å2": {"La": [19.7, 19.7, 20.8], "Si in the pure crystal": [25.7, 26.7, 26.7]}}, "HSE06": {"mean_conductivity_at_300_K_without_free_carriers_W_per_m_K": {"pure": 454, "1e17 per cm³": 448, "1e18 per cm³": 418, "1e19 per cm³": 305, "1e20 per cm³": 126, "1e21 per cm³": 33.1}, "defects_per_cm3_that_lower_it_by": {"a tenth": 1.4e+18, "half": 2.7e+19}, "with_1e20_defects_per_cm3": {"fall_at_300_K_percent": 72, "added_thermal_resistivity_at_300_K_m_K_per_kW": 5.8, "conductivity_at_300_K_with_part_of_the_scattering_W_per_m_K": {"the change of mass alone": 155, "the change of the bonds alone": 166}, "other_conductivities_W_per_m_K": {"across c, at 300 K": {"pure": 482, "with_defects": 131}, "along c, at 300 K": {"pure": 396, "with_defects": 115}, "at 200 K": {"pure": 973, "with_defects": 167}, "at 400 K": {"pure": 287, "with_defects": 104}, "at 600 K": {"pure": 165, "with_defects": 79.3}, "with boundaries that limit free paths to 20 nm, at 300 K": {"pure": 33.0, "with_defects": 25.3}, "with boundaries that limit free paths to 100 nm, at 300 K": {"pure": 98.2, "with_defects": 52.9}, "with boundaries that limit free paths to 1000 nm, at 300 K": {"pure": 251, "with_defects": 80.0}}, "below_which_half_of_the_heat_is_carried_by_relaxation_times_at_300_K": {"frequency_THz": {"pure": 5.1}, "free_path_nm": {"pure": 820}}, "mean_scattering_rates_of_phonons_at_300_K_per_ns": {"2 THz": {"by_the_defects": 9.0, "by_their_mass_alone": 1.5, "by_their_bonds_alone": 1.0, "in_the_pure_crystal": 1.8}, "3 THz": {"by_the_defects": 880, "by_their_mass_alone": 13, "by_their_bonds_alone": 7.7, "in_the_pure_crystal": 6.0}, "4 THz": {"by_the_defects": 100, "by_their_mass_alone": 120, "by_their_bonds_alone": 68, "in_the_pure_crystal": 5.9}, "6 THz": {"by_the_defects": 64, "by_their_mass_alone": 230, "by_their_bonds_alone": 260, "in_the_pure_crystal": 20}, "8 THz": {"by_the_defects": 110, "by_their_mass_alone": 70, "by_their_bonds_alone": 130, "in_the_pure_crystal": 30}, "12 THz": {"by_the_defects": 100, "by_their_mass_alone": 66, "by_their_bonds_alone": 67, "in_the_pure_crystal": 91}}}, "lowest_resonance": {"frequency_THz": 2.8}, "the_guest's_neighbours": [{"to": "3 C", "distance_Å": 2.28, "stretching_constant_eV_per_Å2": 11.4}, {"to": "1 C", "distance_Å": 2.32, "stretching_constant_eV_per_Å2": 9.8}], "Si's_neighbours_in_the_pure_crystal": [{"to": "4 C", "distance_Å": 1.88, "stretching_constant_eV_per_Å2": 10.7}], "principal_stiffnesses_against_moving_that_atom_alone_eV_per_Å2": {"La": [20.1, 20.1, 21.0], "Si in the pure crystal": [26.3, 27.4, 27.4]}}, "PBEsol": {"mean_conductivity_at_300_K_without_free_carriers_W_per_m_K": {"pure": 415, "1e17 per cm³": 410, "1e18 per cm³": 383, "1e19 per cm³": 281, "1e20 per cm³": 117, "1e21 per cm³": 31.2}, "defects_per_cm3_that_lower_it_by": {"a tenth": 1.4e+18, "half": 2.8e+19}, "with_1e20_defects_per_cm3": {"fall_at_300_K_percent": 72, "added_thermal_resistivity_at_300_K_m_K_per_kW": 6.1, "conductivity_at_300_K_with_part_of_the_scattering_W_per_m_K": {"the change of mass alone": 143, "the change of the bonds alone": 151}, "other_conductivities_W_per_m_K": {"across c, at 300 K": {"pure": 440, "with_defects": 122}, "along c, at 300 K": {"pure": 363, "with_defects": 107}, "at 200 K": {"pure": 888, "with_defects": 155}, "at 400 K": {"pure": 262, "with_defects": 96.5}, "at 600 K": {"pure": 151, "with_defects": 73.1}, "with boundaries that limit free paths to 20 nm, at 300 K": {"pure": 31.6, "with_defects": 24.2}, "with boundaries that limit free paths to 100 nm, at 300 K": {"pure": 92.0, "with_defects": 50.2}, "with boundaries that limit free paths to 1000 nm, at 300 K": {"pure": 230, "with_defects": 75.5}}, "below_which_half_of_the_heat_is_carried_by_relaxation_times_at_300_K": {"frequency_THz": {"pure": 4.9}, "free_path_nm": {"pure": 850}}, "mean_scattering_rates_of_phonons_at_300_K_per_ns": {"2 THz": {"by_the_defects": 14, "by_their_mass_alone": 1.8, "by_their_bonds_alone": 1.3, "in_the_pure_crystal": 2.2}, "3 THz": {"by_the_defects": 690, "by_their_mass_alone": 17, "by_their_bonds_alone": 10, "in_the_pure_crystal": 6.0}, "4 THz": {"by_the_defects": 76, "by_their_mass_alone": 180, "by_their_bonds_alone": 120, "in_the_pure_crystal": 5.8}, "6 THz": {"by_the_defects": 64, "by_their_mass_alone": 170, "by_their_bonds_alone": 180, "in_the_pure_crystal": 23}, "8 THz": {"by_the_defects": 110, "by_their_mass_alone": 64, "by_their_bonds_alone": 120, "in_the_pure_crystal": 35}, "12 THz": {"by_the_defects": 100, "by_their_mass_alone": 65, "by_their_bonds_alone": 62, "in_the_pure_crystal": 100}}}, "lowest_resonance": {"frequency_THz": 2.7}, "the_guest's_neighbours": [{"to": "3 C", "distance_Å": 2.28, "stretching_constant_eV_per_Å2": 10.7}, {"to": "1 C", "distance_Å": 2.32, "stretching_constant_eV_per_Å2": 9.1}], "Si's_neighbours_in_the_pure_crystal": [{"to": "4 C", "distance_Å": 1.89, "stretching_constant_eV_per_Å2": 10.3}], "principal_stiffnesses_against_moving_that_atom_alone_eV_per_Å2": {"La": [18.6, 18.6, 19.4], "Si in the pure crystal": [24.6, 25.6, 25.6]}}}, "agreement": "At 300 K, 1e20 of these defects per cm³ lower the mean conductivity by 71% in r²SCAN, 72% in HSE06 and 72% in PBEsol. So the methods agree closely on the added resistivity, whose largest value is 1.06 times the smallest. Beside that of the Si that it replaces, the guest's mean stiffness is 24% lower in r²SCAN, 24% lower in HSE06 and 25% lower in PBEsol. In every method the changes of mass and of the bonds scatter about equally. The lowest resonance is at 2.9 THz in r²SCAN, 2.8 THz in HSE06 and 2.7 THz in PBEsol.", "structure": {"host": {"cell_in_Å": {"r²SCAN": {"a": 3.076, "c": 10.071}, "HSE06": {"a": 3.069, "c": 10.048}, "PBEsol": {"a": 3.079, "c": 10.08}}, "sites_in_r²SCAN": [["Si", "2a", 0.0, 0.0, 0.0], ["Si", "2b", 0.3333, 0.6667, 0.25], ["C", "2a", 0.0, 0.0, 0.1874], ["C", "2b", 0.3333, 0.6667, 0.4381]], "starting_structure": "a calculated one from the Alexandria database"}, "the_guest's_place_in_r²SCAN_as_fractions_of_the_cell": [0.0, 0.0, 0.002], "nearby_atoms_in_r²SCAN_in_Å_from_the_guest_with_x_along_a_and_y_in_the_plane_of_a_and_b": [["La", 0.0, 0.0, 0.0], ["C", 1.87, 1.08, -0.8], ["C", -1.87, 1.08, -0.8], ["C", 0.0, -2.16, -0.8], ["C", 0.0, 0.0, 2.33], ["C", 0.0, 0.0, -3.11], ["Si", -1.59, 2.7, -0.05], ["Si", 1.55, -2.73, -0.05], ["Si", 3.14, 0.03, -0.05], ["Si", 1.59, 2.7, -0.05], ["Si", -3.14, 0.03, -0.05], ["Si", -1.55, -2.73, -0.05], ["Si", 0.0, 1.79, 2.59], ["Si", 1.55, -0.89, 2.59], ["Si", -1.55, -0.89, 2.59], ["Si", 1.61, 0.93, -2.58], ["Si", -1.61, 0.93, -2.58], ["Si", 0.0, -1.86, -2.58]]}, "notes": {"on all the methods": ["These values are for this defect alone, spread at random, with no clusters or precipitates. The higher concentrations may be far more than the crystal can dissolve.", "A charged defect comes with free carriers or with other defects that balance its charge, and their own scattering is left out, as is any heat that carriers conduct. For a shallow dopant, the free carriers can scatter more than the dopant does.", "The charge's pull on the ions is included only within the supercell. In 16 tests in r²SCAN, carrying it on to 11 Å by Coulomb's law typically raised the added resistivity by about 10% (from −4 to +21%), so it's probably a little low here, unless other charges screen that pull. The rates at the lowest frequencies typically rose by half, and at most nearly threefold, while some others fell. In 56 more tests it moved the lowest resonance by over 10% in about a tenth, and at most by a factor of two.", "Spin–orbit coupling is left out.", "In r²SCAN, the added resistivity at 1e20 per cm³ changes by 4.6% without the finest mesh of wavevectors, by relaxation times, and by 0.19% if the second neighbours' own force constants come from the strain alone.", "In the small supercell, one k-point leaves a force of up to 0.43 eV/Å in r²SCAN on the structure that was relaxed with several. So the defect feels its periodic images strongly there, and the other methods' differences from r²SCAN are less sure.", "The pure crystal's own force constants and scattering rates were calculated once beforehand, in 392 core-hours, which the runs below leave out.", "VASP prints its BRMIX warning once in a charged cell's first, rough run, since that starts from neutral atoms' density. That one is harmless."], "on r²SCAN": ["Left free, it lost some of the symmetry of r²SCAN's structure in the small supercell, but gained only 2 meV by that. The single k-point lacks that symmetry too and is the likely cause, so it was relaxed again with the symmetry held, and that is the structure used."]}, "run_times": ["r²SCAN relaxation in VASP, 3 runs (72 to 256 atoms): 753 to 1,541 s each on 32 vCPUs (AMD EPYC, Intel Xeon).", "r²SCAN relaxation in VASP (72 atoms): 60 s on 16 vCPUs (Intel Xeon).", "r²SCAN force constants in VASP (72 atoms): 1,348 s on 16 vCPUs (AMD EPYC).", "the change in the force constants, and the supercell's stability, 4 runs: 1 to 2 s each on 4 vCPUs (AMD EPYC, Intel Xeon).", "r²SCAN force constants in VASP, 6 runs (256 atoms): 1,623 to 2,945 s each on 32 vCPUs (AMD EPYC, Intel Xeon).", "the T-matrix, and the Boltzmann equation in phono3py, 3 runs: 243 to 303 s each on 16 vCPUs (Intel Xeon).", "the scattering's phase shifts, for any resonances, 3 runs: 69 to 92 s each on 16 vCPUs (AMD EPYC).", "HSE06 relaxation in VASP (72 atoms): 399 s on 16 vCPUs (Intel Xeon).", "HSE06 force constants in VASP, 2 runs (72 atoms): 940 to 2,448 s each on 16 vCPUs (AMD EPYC).", "PBEsol relaxation in VASP (72 atoms): 93 s on 16 vCPUs (AMD EPYC).", "PBEsol force constants in VASP (72 atoms): 848 s on 16 vCPUs (AMD EPYC)."]}